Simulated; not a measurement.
{"formula": "PaNpO6", "space_group": "I4/mmm", "property": "spin–orbit splittings at the band edges", "method": {"name": "r²SCAN with spin–orbit coupling", "program": "dft", "known_error": "In our tests on 11 semiconductors with no atom heavier than tellurium, r²SCAN's split-off energies were typically 5% under the measured ones (in Carrier and Wei, arXiv:cond-mat/0403409), while its gaps are usually too narrow, and its spin splittings have had only one test against measurement (Sakano et al., arXiv:1205.3005)."}, "notes": ["The bands, and so the gap, were made self-consistent with spin–orbit coupling, with no atom moved.", "The crystal has an inversion, which with time reversal keeps every level twofold, so no band's spins are split.", "Coordinates of k are in the reciprocal axes of the conventional cell.", "The remaining notes are on the crystal's structure and ground state.", "Few compounds of Pa have been made, so a missing competing phase is likelier than usual.", "The ground state's two gaps alone don't show whether spin–orbit coupling has inverted the bands.", "Where empty 5f levels set the gap, that in r²SCAN can be far narrower than a hybrid functional's, and we haven't tested it against measurement.", "With spin–orbit coupling a gap in r²SCAN is usually too narrow, unless the bands are inverted, so it needn't be nearer the real one than the gap without."], "caution": "Some of these results are doubtful; see the notes after them.", "structure": {"cell": {"a": 5.95, "c": 8.374}, "sites": [["Pa", "2a", 0, 0, 0], ["Np", "2b", 0, 0, 0.5], ["O", "4e", 0, 0, 0.2358], ["O", "8h", 0.2721, 0.2721, 0]], "relaxed_in": "r²SCAN", "starting_structure": "a calculated one from the Alexandria database"}, "values": {"r²SCAN_gap_without_the_coupling_eV": 1.01, "r²SCAN_gap_with_the_coupling_eV": 0.57, "valence_top_at": "Γ", "conduction_bottom_at": "near k = (0.25, 0, 0)", "valence_spin_splitting_meV": 0, "valence_spin_splitting_coefficient_α_eV_Å": 0, "conduction_spin_splitting_meV": 0, "conduction_spin_splitting_coefficient_α_eV_Å": 0}, "ground_state": {"method": "r²SCAN", "program": "dft", "energy_above_hull_meV_per_atom": 91, "magnetic_order": "none"}, "notes_on_the_results": {"notes": ["Without the coupling, the valence edge at Γ has three levels within 363 meV. With it, the second pair of levels there lies 285 meV lower than the first, and the third 1.07 eV lower. The closest fit to one threefold level has a split-off energy of 887 meV. That doesn't count as a value, since levels so far apart may be unrelated, and fit by chance.", "Without the coupling, the conduction edge at Γ has three levels within 724 meV. With it, the second pair of levels there lies 782 meV higher than the first, and the third 1.04 eV higher. The closest fit to one threefold level has a split-off energy of 591 meV. That doesn't count as a value, since they may be unrelated f levels of Np or Pa."]}, "run_times": {"this_property": ["r²SCAN+SOC single point with band energies (8 atoms, 75 k-points, with a search for the band edges over many further k-points): 21 s on 16 vCPUs (AMD EPYC)."]}}